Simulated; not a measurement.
{"formula": "ScCr2Ga4", "space_group": "I4/mmm", "property": "magnetic ordering temperature, exchange couplings and magnons", "method": {"name": "r²SCAN linear response, with a classical Monte Carlo", "program": "The DFT code and UppASD 6.0.2"}, "notes": ["The spins are turned slightly, with all the electrons free to relax, and the energy is mapped on E = −Σ J e·e over pairs of unit vectors, so a positive J favours parallel spins.", "The Curie–Weiss temperature is much rougher than an ordering temperature, and can have the wrong sign where couplings compete.", "A coupling's neighbours are the number of such pairs that an atom of its first site has, on average.", "The remaining notes are on the crystal's structure and ground state.", "r²SCAN puts the magnetic metals Cr, Fe and Co too low in energy beside many of their compounds, so one that has been made can seem unstable, most of all where that element is among its competing phases.", "r²SCAN can give a metal moments that are too large, or that the real one lacks, and can choose the wrong order."], "caution": "Some of these results are doubtful; see the notes after them.", "structure": {"cell": {"a": 6.565, "c": 5.139}, "sites": [["Sc", "2a", 0, 0, 0], ["Cr", "4d", 0, 0.5, 0.25], ["Ga", "8h", 0.3021, 0.3021, 0]], "relaxed_in": "r²SCAN", "starting_structure": "a calculated one from the Alexandria database"}, "values": {"neel_temperature_K": 989, "mean_field_temperature_K": 1570, "curie_weiss_temperature_K": -1720, "model_keeps_the_order": true, "magnon_bandwidth_meV": 380, "fastest_magnon_speed_km_per_s": 130, "slowest_magnon_speed_km_per_s": 73, "mean_spins_with_what_they_induce_μB": {"Cr": 2.81}, "chief_couplings": [{"pair": "Cr–Cr", "distance_Å": 2.57, "neighbours": 2, "spins": "opposed", "J_meV": -141.7}, {"pair": "Cr–Cr", "distance_Å": 4.64, "neighbours": 4, "spins": "parallel", "J_meV": 7.7}, {"pair": "Cr–Cr", "distance_Å": 5.31, "neighbours": 8, "spins": "opposed", "J_meV": -11.0}, {"pair": "Cr–Cr", "distance_Å": 6.57, "neighbours": 4, "spins": "parallel", "J_meV": 3.9}, {"pair": "Cr–Cr", "distance_Å": 6.93, "neighbours": 8, "spins": "parallel", "J_meV": -5.8}, {"pair": "Cr–Cr", "distance_Å": 7.05, "neighbours": 4, "spins": "opposed", "J_meV": -5.5}, {"pair": "Cr–Cr", "distance_Å": 7.05, "neighbours": 4, "spins": "opposed", "J_meV": 3.6}]}, "ground_state": {"method": "r²SCAN", "program": "dft", "energy_above_hull_meV_per_atom": 29, "magnetic_order": "antiferromagnetic"}, "notes_on_the_results": {"notes": ["With all its spins parallel, the crystal lies 169 meV per spin above this order in r²SCAN, which is far less than in the model. So its spins don't follow the model, and none of these values can be relied on.", "In this calculation it is a metal.", "All of one atom's couplings add up to: Cr +405 meV. In such a sum each counts as positive where it favours this order. The model fades them out between 12 and 24 Å, and each sum is of the faded ones, though the chief couplings are given whole. In the model, parallel spins lie 425 meV per spin above this order, with the structure held.", "In the model this order is stable against every small turn, so no spiral, canting or other order lies lower.", "The magnons are from linear spin-wave theory without anisotropy. The higher magnons would be broadened by the electrons' spin flips.", "The response is on a k-mesh of 432 points, with a smearing of 0.1 eV.", "A metal's distant couplings converge slowly. In our test on 142 metals of up to 16 atoms, by the force theorem, a k-mesh 1.5 times as fine, with the couplings faded out by 36 Å, changed the mean-field temperature by a median 1%. It changed those stiffnesses and magnon speeds that we would give as values by a median 3%, and one in ten by over 14%, and it reversed the order's stability against small turns in 9 of the metals."]}, "run_times": {"this_property": ["r²SCAN single point (14 atoms, 72 k-points, spin-polarised, light settings): 27 s on 4 vCPUs (Intel Xeon).", "r²SCAN single point with exchange couplings (14 atoms, 432 k-points, spin-polarised): 11 min on 8 vCPUs (Intel Xeon).", "UppASD, classical Heisenberg Monte Carlo temperature scan with the model's ground state and spin waves (4 spins and 2,084 couplings per cell, supercells of some thousands of spins): 5.0 min on 4 vCPUs (Intel Xeon).", "Together these used 1.9 vCPU-hours."]}}